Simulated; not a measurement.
{"formula": "SrFeO3", "space_group": "P2_1/m", "property": "magnetic ground state among collinear orders", "method": {"name": "r²SCAN+U (U = 2.5 eV on Fe)", "program": "dft", "known_error": "On oxides and halides with a U in our tests, it told rightly whether a magnet has a net moment or is an antiferromagnet in 158 of 184, missed measured ordered moments by 0.3 μB on average, and gave an order to 10 of 11 that really have none. Its competing phases and elements may have used any of our builds. Put on one zero, their energies agreed within 0.13 meV per atom in nine of ten, but about one magnetic run in fifty ended in another state."}, "notes": ["The moments are spins alone, and a site's is that within a sphere whose radius is about 0.4 of its atom's shortest bond.", "A label such as O1 counts that element's sites, in the structure's order.", "In our tests on oxides, the gap in r²SCAN with a U missed measured ones by 0.5 eV on average, and was about as often too wide as too narrow."], "caution": "Some of these results are doubtful; see the notes after them.", "structure": {"cell": {"a": 6.062, "b": 3.799, "c": 6.856, "beta": 110.68}, "sites": [["Sr", "2e", -0.0003, 0.25, 0.2528], ["Fe", "2e", 0.4959, 0.25, 0.8214], ["O", "2e", 0.2043, 0.25, 0.6394], ["O", "2e", 0.518, 0.25, 0.1268], ["O", "2e", 0.7943, 0.25, 0.8452]], "relaxed_in": "r²SCAN+U (U = 2.5 eV on Fe)", "starting_structure": "a calculated one from the Alexandria database"}, "values": {"magnetic_order": "antiferromagnetic", "kind_of_order_is_decided_in_this_method": true, "net_moment_μB_per_formula_unit": 0.0, "site_moments_μB": {"Fe": [3.14, -3.14], "O1": [0.1, -0.1], "O2": [0.11, -0.11], "O3": [0.12, -0.12]}, "list_of_orders": [{"order": "the ground state's order (spins opposed in all of the Fe–Fe pairs at 3.07 Å, none at 3.82 Å, all at 4.84 Å, all at 6.02 Å and none at 6.04 Å)", "energy_meV_per_magnetic_atom": -9.2}, {"order": "spins opposed in all of the Fe–Fe pairs at 3.07 Å, none at 3.82 Å, none at 4.84 Å, all at 6.02 Å and none at 6.04 Å", "energy_meV_per_magnetic_atom": -8.6}, {"order": "spins opposed in all of the Fe–Fe pairs at 3.07 Å, none at 3.82 Å, all at 4.84 Å, none at 6.02 Å and all at 6.04 Å", "energy_meV_per_magnetic_atom": -3.6}, {"order": "spins opposed in all of the Fe–Fe pairs at 3.07 Å, none at 3.82 Å, none at 4.84 Å, none at 6.02 Å and all at 6.04 Å", "energy_meV_per_magnetic_atom": -3.4}, {"order": "parallel spins", "energy_meV_per_magnetic_atom": 0}, {"order": "spins opposed in half of the Fe–Fe pairs at 3.07 Å, all at 3.82 Å, half at 4.84 Å, half at 6.02 Å and none at 6.04 Å", "energy_meV_per_magnetic_atom": 32}]}, "measured": ["Measured on SrFeO3 (Pm-3m): saturation moment per atom 0.7 μB (in a saturating field, 4 K, pulsed-field magnetization along [111])."], "ground_state": {"method": "r²SCAN+U", "program": "dft", "energy_above_hull_meV_per_atom": 135}, "notes_on_the_results": {"notes": ["By their coarse meshes of k-points, the list's energies can be several meV off.", "The crystal lies 135 meV per atom above another structure of this formula, one from the Materials Project in space group Pm-3m.", "Spins are opposed in all of the Fe–Fe pairs at 3.09 Å and in none at 3.80 Å. The spins form alternating (001) layers, 2.3 to 4.1 Å apart. The pairs that O bridges at over 140° are Fe–O–Fe at 3.80 Å (157°), all parallel.", "This is the lowest state found from 13 collinear starts. The list's distances and energies, per Fe, are from rougher runs with fewer k-points, on the structure relaxed from parallel spins. With the two compared states relaxed and with the full k-points, this state lies 11.4 meV per Fe below parallel spins. The list leaves out further states, from +1.8 up. In the list, the state at 0 is a metal.", "The electrons with a U may settle in several states, and this is the lowest that a search found in this cell."]}}